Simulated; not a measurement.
{"formula": "Cu4Ga3AlSe8", "space_group": "P1", "property": "large polarons", "method": {"name": "r²SCAN, by Fröhlich's model and Feynman's solution of it, from the band masses, the Born charges and the vibrations at Γ", "program": "dft", "known_error": "In our tests on six simple semiconductors and halides, the electrons' coupling lay within 20% of the value that follows from measurements in five (listed by Devreese, arXiv:cond-mat/0004497) and was half of it in CuCl (whose measured phonon we took from memory), and holes, edges of d or f bands and compounds of Pb, Bi or Po weren't tested."}, "notes": ["Spin–orbit coupling is left out. Where an edge is made of the levels of Se, other than s levels, it can change that carrier's mass severalfold, and the other values change with the mass.", "Masses are in electron masses, at the polar phonons' energy from each band edge, and α is the Fröhlich coupling. The model leaves out short-range forces, which can trap a carrier whatever its α.", "The remaining notes are on the crystal's structure and ground state.", "r²SCAN puts Cu's and Ag's filled d levels too high, so such a compound's gap is typically 0.6 to 1.1 eV too narrow, and can close."], "caution": "Some of these results are doubtful; see the notes after them.", "values": {"electron_frohlich_coupling": 0.155, "electron_polaron_binding_meV": 5.0, "electron_polaron_mass_m_e": 0.11, "hole_frohlich_coupling": 0.334, "hole_polaron_binding_meV": 11, "hole_polaron_mass_m_e": 0.56, "mean_longitudinal_polar_phonon_meV": 32}, "structure": {"cell": {"a": 5.605, "b": 6.813, "c": 10.452, "alpha": 89.42, "beta": 74.45, "gamma": 65.71}, "sites": [["Cu", "1a", 0, 0, 0], ["Cu", "1a", 0.1232, 0.1251, 0.6245], ["Cu", "1a", 0.4986, 0.4992, 0.4999], ["Cu", "1a", 0.6257, 0.624, 0.1252], ["Ga", "1a", 0.3736, 0.3749, 0.8749], ["Ga", "1a", 0.7487, 0.7499, 0.7501], ["Ga", "1a", 0.8751, 0.8743, 0.3748], ["Al", "1a", 0.2499, 0.2493, 0.2497], ["Se", "1a", 0.0655, 0.812, 0.5624], ["Se", "1a", 0.1893, 0.9377, 0.1865], ["Se", "1a", 0.3076, 0.0626, 0.812], ["Se", "1a", 0.435, 0.1882, 0.4369], ["Se", "1a", 0.5621, 0.3117, 0.0637], ["Se", "1a", 0.688, 0.4356, 0.6857], ["Se", "1a", 0.8131, 0.5594, 0.3124], ["Se", "1a", 0.9346, 0.6895, 0.9395]], "relaxed_in": "r²SCAN", "starting_structure": "a guess, made by putting other elements into another crystal's structure, and relaxing or resizing it with learned potentials"}, "ground_state": {"method": "r²SCAN", "program": "dft", "energy_above_hull_meV_per_atom": 1, "magnetic_order": "none"}, "notes_on_the_results": {"notes": ["ε∞ is 8.77 and ε₀ is 11.0, and 1/ε∞ − 1/ε₀, as a mean over directions, is 0.0232. The longitudinal polar modes that screen most lie between 24 and 45 meV.", "Electrons: the conductivity mass is 0.11, and α uses ⟨√m⟩² = 0.10. Summed over the polar modes, α is 0.16, and with a mean phonon of 32 meV the length √(ħ/2mω) is 34.0 Å. The polaron is bound by 5.0 meV, and its mass is 0.11.", "Holes: the conductivity mass is 0.52, and α uses ⟨√m⟩² = 0.50. Summed over the polar modes, α is 0.33, and with a mean phonon of 32 meV the length √(ħ/2mω) is 15.5 Å. The polaron is bound by 10.8 meV, and its mass is 0.56. With the band's anisotropy, the coupling adds to the polaron's mass, to first order, as α = 0.42 would in a round band. By direction and band, the masses run from about 0.12 to 0.79 or more, so one mass stands for them only roughly.", "Each band within 0.12 eV of an edge is calculated out to 0.4 Å⁻¹ from it, and interpolated smoothly between the calculated directions. The conductivity mass is from the carriers' mean squared speed in those bands, by Boltzmann's weights. Their kT is set to two fifths of the phonons' energy, so that a parabolic band's current would be carried at that energy.", "For the coupling and the range of masses, a band is taken as a parabola in each direction, which understates α and the polaron's mass where it flattens further out. Where it doesn't reach the phonons' energy, the parabola is fitted where it comes nearest to that, and is rough. In the coupling, a split-off band counts by its Boltzmann factor at 300 K, or is left out if it's over 0.04 eV away and flat in some direction. A polaron's mass is the conductivity mass times the factor that Feynman's whole solution gives for the ellipsoid that best fits its band.", "With so narrow a calculated gap, ε∞ and a light band's mass can be far off, and the polarons' values with them."]}, "run_times": {"this_property": ["r²SCAN DFPT Γ-point phonons, permittivity and Born charges with their ground state (16 atoms, 126 k-points, further k-points of its own for the field's response): 11 min on 16 vCPUs (AMD EPYC).", "r²SCAN single point with band energies (16 atoms, 80 k-points, bands at 189 k-points): 43 s on 16 vCPUs (AMD EPYC).", "Together these used 3.2 vCPU-hours."]}}